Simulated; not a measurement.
{"formula": "C7H4CuN4O3", "space_group": "P-1", "property": "orbital make-up of the electronic states", "method": {"name": "r²SCAN+rVV10, with Löwdin's projections of the states", "program": "our DFT code", "known_error": "In our tests on 61 crystals, our DFT code and VASP agreed within 0.05 eV on a centre and 1 point on a share nine times in ten, but another choice of orbitals often changes a share by 10 to 60% of itself, and typically moves a centre by 0.1 eV, or by 0.3 for an early metal's d and 0.7 for a metal's p."}, "notes": ["Our DFT code projects the states on free atoms' orbitals, made orthogonal by Löwdin's method, and our own script averages over energy, so counts and shares are approximate.", "A shell's centre is the mean energy of the middle 80% of its filled states, over all its element's atoms, and its marks are the means around their 10% and 90% points. Its count includes its share of the bonds, so a formally empty shell has one too.", "Energies are from the valence-band top, and states are counted down to −12 eV. A shell may have gaps between its marks, so its centre is a mean and needn't be a level. Weight in a distant band can pull a mark far out, and the centre too.", "The shares of the highest filled and the lowest empty state are means over any states that are degenerate with them. Those within 0.3 eV can differ, since a flatter band nearby can outweigh that state.", "The rest of the states lies in shells that aren't named, such as most elements' outer s, or in no orbital, as between the atoms. Most metals' empty p shells aren't projected on, so their neighbours' counts and shares take in part of that weight.", "The remaining notes are on the crystal's structure and ground state.", "Without a U, the gap in r²SCAN+rVV10 of a compound with moments on an open d shell can be several times too narrow.", "r²SCAN+rVV10 can choose the wrong magnetic order, or give one to a crystal that really has none."], "caution": "Some of these results are doubtful; see the notes after them.", "values": {"filled_shells": {"Cu 3d": {"electrons_per_atom": 9.2, "centre_eV": -3.02, "lower_mark_eV": -5.9, "upper_mark_eV": -1.4}, "C 2p": {"electrons_per_atom": 2.5, "centre_eV": -5.9, "lower_mark_eV": -10.7, "upper_mark_eV": -1.8}, "O 2p": {"electrons_per_atom": 4.9, "centre_eV": -5.13, "lower_mark_eV": -9.0, "upper_mark_eV": -1.8}, "N 2p": {"electrons_per_atom": 3.7, "centre_eV": -4.41, "lower_mark_eV": -7.2, "upper_mark_eV": -1.6}, "H 1s": {"electrons_per_atom": 0.4, "centre_eV": -8.46, "lower_mark_eV": -9.4, "upper_mark_eV": -5.4}}, "shares_within_0.3_eV_of_the_valence_band_top_percent": {"C 2p": 51, "N 2p": 43, "Cu 3d": 4, "O 2p": 1, "the rest": 1}, "shares_within_0.3_eV_of_the_conduction_band_bottom_percent": {"Cu 3d": 65, "O 2p": 16, "N 2p": 7, "C 2p": 2, "the rest": 10}, "shares_of_the_highest_filled_state_percent": {"C 2p": 49, "N 2p": 42, "Cu 3d": 6, "O 2p": 1, "the rest": 1}, "shares_of_the_lowest_empty_state_percent": {"Cu 3d": 66, "O 2p": 16, "N 2p": 6, "C 2p": 1, "H 1s": 1, "the rest": 11}, "other_spins_edge_below_the_valence_band_top_eV": 0.05, "other_spins_edge_above_the_conduction_band_bottom_eV": 2.29, "top_and_bottom_have_opposite_spins": false}, "structure": {"cell": {"a": 6.629, "b": 8.549, "c": 8.308, "alpha": 112.26, "beta": 96.2, "gamma": 107.62}, "sites": [["Cu", "2i", 0.0923, 0.0737, 0.2385], ["C", "2i", 0.1289, 0.338, 0.8695], ["C", "2i", 0.2458, 0.5741, 0.7768], ["C", "2i", 0.2392, 0.5218, 0.9174], ["C", "2i", 0.2673, 0.4516, 0.2479], ["C", "2i", 0.3658, 0.6578, 0.0949], ["C", "2i", 0.3736, 0.6192, 0.2489], ["C", "2i", 0.4826, 0.2448, 0.5879], ["O", "2i", 0.1276, 0.8823, 0.6221], ["O", "2i", 0.2534, 0.007, 0.0463], ["O", "2i", 0.5225, 0.1824, 0.8838], ["N", "2i", -0.0388, 0.8165, 0.1751], ["N", "2i", 0.1791, 0.3144, 0.2526], ["N", "2i", 0.2552, 0.6207, 0.6626], ["N", "2i", 0.3609, 0.1341, 0.4526], ["H", "2i", 0.1641, 0.7792, 0.6254], ["H", "2i", 0.2654, -0.0124, 0.6772], ["H", "2i", 0.3344, 0.9345, 0.0703], ["H", "2i", 0.3577, 0.1039, 0.0279]], "relaxed_in": "r²SCAN+rVV10", "starting_structure": "a calculated one from the Materials Cloud three-dimensional crystals database, as copied in the data set Massive Atomic Diversity"}, "ground_state": {"method": "r²SCAN+rVV10", "program": "our DFT code", "energy_above_hull_meV_per_atom": 337, "magnetic_order": "ferromagnetic", "kind_of_order_is_decided_in_this_method": false}, "notes_on_the_results": {"notes": ["What a shell has below the lowest energy that is counted, as in the 2s bands of N, O and F, is left out, so its count can be short. That limit may run through a band here, so the marks and centres of C 2p may depend on it.", "The remaining notes are on the crystal's structure and ground state.", "The magnetic order is undecided, since the lowest states are too close to rank with confidence."]}, "run_times": {"this_property": ["Our DFT code, r²SCAN+rVV10 single point with density of states (38 atoms, 80 k-points, 576-point k-mesh for the density of states, spin-polarised): 3.5 min on 16 vCPUs (AMD EPYC)."]}}